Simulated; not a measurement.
{"formula": "CaAg2InS4", "space_group": "I-42m", "property": "optical response and colour of a metal", "method": {"name": "r²SCAN", "program": "dft", "known_error": "In our tests on 21 metals, its reflectance near 633 nm missed the measured one by 4 percentage points in the median, but by 19 to 28 in copper, TiN and AuAl₂, and in an earlier test by 38 in VN."}, "notes": ["The spectrum is that of independent particles, without local fields or spin–orbit coupling. The free electrons' damping isn't calculated, but taken as 0.1 eV. The transitions between bands are smeared by 0.1 eV, and their lifetimes, which would smooth peaks and dips, are left out.", "A reflectance is a flat surface's at normal incidence, and the colour is that of its mirror reflection in daylight. They and ε are means over polarisations. The film is free-standing and has that mean ε, and the sunlight is AM1.5G. The sphere is far smaller than the wavelength, and a value for a range is a mean over photon energy.", "r²SCAN puts the filled d bands of Ag too high, so any transitions from them begin too low, in a true metal by some tenths of an eV.", "The lowest plasmon is taken as the first energy at which ε₁ rises through zero with an ε₂ under 2, or under 5 if that zero is sharp. The strongest peak of energy loss can lie far higher."], "values": {"unscreened_plasma_energy_of_free_electrons_eV": 2.92, "least_unscreened_plasma_energy_over_polarisations_eV": 0.37, "polarisation_of_plasmon_and_onset": "across c", "lowest_plasmon_eV": 1.26, "interband_onset_eV": 1.44, "width_of_clear_window_above_plasmon_eV": 0.18, "reflectance_percent": {"450 nm": 26, "550 nm": 19, "633 nm": 16, "650 nm": 16}, "permittivity_at_633_nm": {"ε1": 5.1, "ε2": 1.4}, "interband_ε2": {"0.5 eV": 0.0, "0.75 eV": 0.23, "1 eV": 0.65, "1.25 eV": 0.6, "1.5 eV": 0.88, "2 eV": 1.2, "3 eV": 4.9, "5 eV": 8.2}, "colour_CIELAB": {"L*": 51, "a*": 1, "b*": -12, "C*": 12}, "sunlight_absorbed_by_an_opaque_piece_percent": 73, "daylight_through_a_10_nm_film_percent": 81, "width_of_hyperbolic_range_eV": 0.84, "absorption_of_a_small_sphere_in_water_um2_per_um3": {"400 to 700 nm": 5.2, "700 to 1350 nm": 12}, "mean_interband_ε2_from_800_to_2500_nm": 0.48}, "structure": {"cell": {"a": 6.975, "c": 7.267}, "sites": [["Ag", "4d", 0, 0.5, 0.25], ["Ca", "2a", 0, 0, 0], ["In", "2b", 0, 0, 0.5], ["S", "8i", 0.1984, 0.1984, 0.289]], "relaxed_in": "r²SCAN", "starting_structure": "a calculated one from the Alexandria database"}, "ground_state": {"method": "r²SCAN", "program": "dft", "energy_above_hull_meV_per_atom": 72, "magnetic_order": "none"}, "notes_on_the_results": {"notes": ["The free electrons' plasma energy is 2.92 eV (3.6 across c and 0.4 along c). The plasmon is given for light polarised across c, where the crystal conducts best. With the transitions between bands, the lowest plasmon lies at 1.26 eV, where that polarisation's ε₁ rises through zero and ε₂, with the free electrons' part, is 1.5. By axis, the lowest plasmons are: 1.26 eV across c and none under 8 eV (a zero at 0.12 eV is too damped) along c.", "Up to 8 eV, the mean ε₂ of the transitions between bands has local peaks of 1.5 at 1.8 eV, 5.8 at 3.8 eV, 8.3 at 5.0 eV and 8.4 at 6.1 eV. For light polarised across c, the ε₂ of the transitions between bands first reaches 1 at 1.44 eV. It stays under 1 from the plasmon up to 1.44 eV, which is a clear window of 0.18 eV.", "At 633 nm, depending on the polarisation, it reflects 15% across c and 19% along c, a contrast of 4 points.", "Between 0.5 and 5 eV, a small sphere of it in water absorbs with its most prominent peak at 1.06 eV, where its cross-section for each volume is 37 μm² per μm³ and ε is −3.2 + 2.0i for the polarisation that absorbs most. The sphere's plasmon needs ε₁ near −3.5 and a small ε₂.", "From 0.3 eV, the lowest energy that is looked at, to 1.14 eV the crystal is hyperbolic: ε₁ is negative for one polarisation and positive for another, and in both larger in size than ε₂. The loss matters least at 0.64 eV, where ε is −22 + 4.8i across c and 5.7 + 0.06i along c. Its upper end is set by the negative ε₁, and just beyond it ε is −1.6 + 1.7i across c."]}, "run_times": {"this_property": ["r²SCAN single point with independent-particle optics (8 atoms, 7×7×7 k-mesh, 99 bands, k·p interpolation between the k-points): 74 s on 4 vCPUs (AMD EPYC)."]}}